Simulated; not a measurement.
{"formula": "BaTmNpO6", "space_group": "P-31c", "property": "band gap", "method": {"name": "HSE06, without phonons or spin–orbit coupling, but for the values that name the coupling", "program": "our DFT code", "known_error": "In our three tests on gaps that end in an empty f level, HSE06 without spin–orbit coupling lay 0 to 1.1 eV above the measured optical gap."}, "notes": ["Real 4f levels can lie within the gap, and absorb light below it.", "The remaining notes are on the crystal's structure and ground state.", "Tm is calculated as trivalent, with its 4f electrons held in the core, so their moment and levels are left out. Its PAW file is pslibrary's, regenerated with an added f projector that was set by agreement with VASP.", "Tm's empty 4f level may really lie below the conduction band, and narrow the gap.", "The ground state's values with spin–orbit coupling are our DFT code's without it, plus the changes that VASP finds in r²SCAN, since our DFT code can't add it with our PAW files that hold 4f electrons in the core."], "caution": "The crystal's structure or ground state is in some doubt; see the notes after the results.", "values": {"band_gap_eV": 3.19, "gap_type": "direct", "valence_top_at": "Γ", "conduction_bottom_at": "Γ", "least_direct_gap_eV": 3.19, "band_gap_with_spin_orbit_eV": 2.84, "least_direct_gap_with_spin_orbit_eV": 2.86}, "structure": {"cell": {"a": 5.759, "c": 10.93}, "sites": [["Ba", "2b", 0, 0, 0], ["Tm", "2c", "1/3", "2/3", 0.25], ["Np", "2d", "2/3", "1/3", 0.25], ["O", "12i", 0.0251, 0.3908, 0.6495]], "relaxed_in": "r²SCAN", "starting_structure": "a calculated one from the Alexandria database"}, "ground_state": {"method": "r²SCAN", "program": "our DFT code", "energy_above_hull_meV_per_atom": 88, "band_gap_eV": 1.51, "band_gap_with_spin_orbit_eV": 1.16, "magnetic_order_without_4f_moments": "none"}, "notes_on_the_results": {"notes": ["The gap with spin–orbit coupling is HSE06's, less the 0.35 eV that the coupling takes from the gap in VASP's r²SCAN on this structure. That is only an estimate, and may be too wide, since VASP's band edges weren't searched for. The least direct gap with it is estimated in the same way. The coupling can't be added in our DFT code, since our PAW files with 4f electrons in the core are only scalar-relativistic.", "The remaining notes are on the crystal's structure and ground state.", "The ground state's band edges weren't searched for again with spin–orbit coupling, so its gap with that may be too wide."]}, "run_times": {"this_property": ["Our DFT code, HSE06 single point with band energies (18 atoms, 48 k-points, bands at 3 k-points): 6.2 min on 16 vCPUs (Intel Xeon)."]}}